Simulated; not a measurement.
{"formula": "C22H12MnO8", "space_group": "P-1", "property": "band gap and magnetic moments under pressure", "method": {"name": "r²SCAN+rVV10, from cells of slightly less and more volume with the shape and atoms relaxed, at 0 K", "program": "dft", "known_error": "In our tests of r²SCAN on nine mostly stiff crystals without moments, the gap's dE/d ln V was on average 1.0 eV from the measured one and its dE/dP 7 meV per GPa, though a soft crystal's error per GPa can be many times that, and those tests say nothing of a magnet's slopes."}, "notes": ["The remaining notes are on the crystal's structure and ground state.", "Without a U, the gap in r²SCAN+rVV10 of a compound with moments on an open d shell can be several times too narrow.", "r²SCAN+rVV10 can choose the wrong magnetic order, or give one to a crystal that really has none."], "caution": "The crystal's structure or ground state is in some doubt; see the notes after the results.", "values": {"gap_slope_with_pressure_meV_per_GPa": -195, "gap_slope_with_log_volume_eV": 4.43, "least_direct_gap_slope_with_log_volume_eV": 4.31, "log_moment_slope_with_log_volume": 0.0, "hydrostatic_bulk_modulus_GPa": 22.8}, "structure": {"cell": {"a": 4.599, "b": 9.6, "c": 9.86, "alpha": 76.11, "beta": 80.51, "gamma": 79.32}, "sites": [["Mn", "1a", 0, 0, 0], ["H", "2i", 0.0697, 0.8255, 0.7488], ["H", "2i", 0.1698, 0.6371, 0.3081], ["H", "2i", 0.2987, 0.5943, 0.8848], ["H", "2i", 0.319, 0.2012, 0.6223], ["H", "2i", 0.4038, 0.4039, 0.4457], ["H", "2i", 0.4856, 0.2357, 1.0117], ["C", "2i", 0.0105, 0.7254, 0.7373], ["C", "2i", 0.0749, 0.4643, 0.7983], ["C", "2i", 0.1183, 0.5347, 0.2975], ["C", "2i", 0.1432, 0.5952, 0.813], ["C", "2i", 0.1985, 0.3259, 0.8856], ["C", "2i", 0.1925, 0.2718, 0.355], ["C", "2i", 0.2475, 0.4042, 0.3744], ["C", "2i", 0.3493, 0.1328, 0.4278], ["C", "2i", 0.4042, 0.1144, 0.5667], ["C", "2i", 0.4269, 0.0273, 0.2086], ["C", "2i", 0.4496, 0.0151, 0.3614], ["O", "2i", 0.1009, 0.2119, 0.8951], ["O", "2i", 0.2387, 0.9661, 0.1776], ["O", "2i", 0.3882, 0.9015, 0.8801], ["O", "2i", 0.4171, 0.3337, 0.9519]], "relaxed_in": "r²SCAN+rVV10", "starting_structure": "a measured one from the Crystallography Open Database"}, "ground_state": {"method": "r²SCAN+rVV10", "program": "dft", "energy_above_hull_meV_per_atom": 188, "band_gap_eV": 1.81, "magnetic_order": "antiferromagnetic"}, "notes_on_the_results": {"notes": ["With 2% less and more volume (steps of 0.02 in ln V), and the shape and atoms relaxed, in the same magnetic order, the pressure changes by +0.48 and −0.43 GPa, which is a bulk modulus of 22.8 GPa. Each 1% of volume changes a by 0.57%, b by 0.29% and c by 0.10%, and the angles too.", "The r²SCAN+rVV10 gap changes by −91 meV when squeezed and by +86 meV when stretched, so dE/d ln V is 4.43 eV and dE/dP is −194.7 meV per GPa.", "The least direct gap changes by −86 meV when squeezed and by +86 meV when stretched, so its dE/d ln V is 4.31 eV and its dE/dP is −189.5 meV per GPa.", "The integral of the spin density's size, which is 0.12 μB per atom, changes by +0.01% when squeezed and by 0.00% when stretched, so d ln m/d ln V is 0.00.", "The remaining notes are on the crystal's structure and ground state.", "Its volume ends 9% smaller than in the measured structure from which it began."]}, "run_times": {"this_property": ["r²SCAN+rVV10 relaxation in a fixed cell, 11 runs (86 atoms, 48 k-points, spin-polarised): from 76 s (4 steps) to 2.6 min (9 steps) on 16 vCPUs (AMD EPYC), summing to 20 min.", "r²SCAN+rVV10 single point with band energies, 3 runs (86 atoms, 48 k-points, spin-polarised): from 98 s (bands at 65 k-points) to 1.8 min (bands at 66 k-points) on 16 vCPUs (AMD EPYC), summing to 5.2 min.", "Together these used 6.8 vCPU-hours."]}}